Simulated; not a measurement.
{"formula": "ZrCoSb", "space_group": "F-43m", "property": "relaxed structure and ground state", "method": {"name": "rev-vdW-DF2", "program": "VASP 6.6.1", "in_general": "The crystal is relaxed with density functional theory in VASP, a plane-wave PAW code, using rev-vdW-DF2, a nonlocal van der Waals functional, with spin. DFT starts from a learned potential's guess (PET-MAD or PET-OMat) where that lies near the starting structure, and from the starting structure too where the guess goes far. A few collinear magnetic orders are tried wherever a moment survives, and the relaxation keeps the starting symmetry unless such an order lowers it. All this is at 0 K, for perfectly ordered crystals, without zero-point energy, spin–orbit coupling or a Hubbard U. VASP gives the energies, forces and stresses, and our own optimiser moves the atoms and the cell, with the stress corrected for the finite cutoff."}, "values": {"volume_Å3_per_atom": 18.6, "density_g_per_cm3": 8.09, "formation_energy_eV_per_atom": -0.769, "band_gap_eV": 1.06, "least_direct_gap_eV": 1.75, "magnetic_order": "none"}, "structure": {"cell": {"a": 6.066}, "sites": [["Zr", "4a", 0, 0, 0], ["Co", "4c", 0.25, 0.25, 0.25], ["Sb", "4b", 0.5, 0.5, 0.5]], "relaxed_in": "rev-vdW-DF2", "starting_structure": "a calculated one from the Open Quantum Materials Database", "before_relaxation": {"space_group": "F-43m", "cell": {"a": 6.069}, "sites": [["Zr", "4a", 0, 0, 0], ["Co", "4c", 0.25, 0.25, 0.25], ["Sb", "4b", 0.5, 0.5, 0.5]]}}, "notes_on_the_results": {"notes": ["Relaxed ZrCoSb: space group F-43m, 3 atoms in the primitive cell, 18.60 Å³ per atom, 8.09 g/cm³", "Neighbours: Zr has 4 Co at 2.63 Å and 6 Sb at 3.03 Å. Co has 4 Zr at 2.63 Å and 4 Sb at 2.63 Å. Sb has 4 Co at 2.63 Å and 6 Zr at 3.03 Å.", "Formation energy: −0.769 eV per atom, from hcp Zr (space group P6_3/mmc), ferromagnetic hcp Co (space group P6_3/mmc) and rhombohedral Sb (space group R-3m).", "Magnetism: no moments survive from a start with parallel spins.", "Band gap (rev-vdW-DF2): 1.06 eV, indirect, from L to X. The least direct gap is 1.75 eV, at a point near k = (1, 0.12, 0.02). Here k is in the reciprocal axes of the conventional cell."]}, "run_times": {"this_calculation": ["The learned potential PET-OMat, first guess at the structure, which DFT may not use (3 atoms): 7 s on 4 vCPUs (Intel Xeon).", "VASP, rev-vdW-DF2 single point, 2 runs (3 atoms): 23 s (5×5×5 k-mesh, spin-polarised, light settings) and 29 s (7×7×7 k-mesh) on 16 vCPUs (Intel Xeon).", "The learned potential PET-OMat, finite-difference Hessian to precondition DFT's relaxation (3 atoms): 8 s on 4 vCPUs (Intel Xeon).", "VASP, rev-vdW-DF2 relaxation (3 atoms, 5×5×5 k-mesh, 3 steps): 48 s on 16 vCPUs (AMD EPYC).", "VASP, rev-vdW-DF2 single point with band energies (3 atoms, 6×6×6 k-mesh, bands at 92 k-points): 36 s on 16 vCPUs (AMD EPYC).", "Together these used 37 vCPU-minutes."]}}